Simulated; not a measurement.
{"formula": "InAs", "space_group": "F-43m", "property": "the optical frequencies, with the atoms that move in each", "method": {"name": "lattice dynamics at Γ, starting from the crystal as relaxed in vdW-DF2", "program": "VASP 6.6.1", "run_in": "vdW-DF2", "as_run": ["VASP calculated the vibrations at Γ from displacements in vdW-DF2, for the relaxed crystal."], "in_general": "The harmonic frequencies at the zone centre of the primitive cell are calculated in the ground state's own method and magnetic order, for a metal or an insulator. They leave out the longitudinal shift, anharmonicity and the rest of the zone, so they can't show that a crystal is stable. Against 15 or more crystals' measurements, r²SCAN's and HSE06's highest frequency was typically 2 or 3% off, more if soft. Our DFT code gives the force constants, or VASP the forces on displaced atoms, from which our own scripts take them. The scripts impose the crystal's symmetry and the acoustic sum rule, and find the modes."}, "notes": ["VASP calculated the vibrations at Γ from displacements in vdW-DF2, for the relaxed crystal."], "structure": {"cell": {"a": 6.375}, "sites": [["In", "4a", 0, 0, 0], ["As", "4c", 0.25, 0.25, 0.25]], "relaxed_in": "vdW-DF2", "starting_structure": "a measured one from the Crystallography Open Database"}, "values": {"lowest_optical_vibration_at_Γ_in_cm⁻¹": 181, "highest_vibration_at_Γ_without_the_longitudinal_shift_in_cm⁻¹": 181}, "notes_on_the_results": {"notes": ["Optical vibrations at Γ in cm⁻¹: 181 (×3). Its kinetic energy is 61% As and 39% In.", "Each element's frequency in cm⁻¹, if one of its atoms moved in every primitive cell, all in step, with the other atoms held, as a root mean square over sites and directions: In 114 and As 141. The root mean square of all the frequencies at Γ, with the three acoustic ones as zero, is 128 cm⁻¹."]}, "run_times": {"this_calculation": ["VASP, vdW-DF2 forces in one displaced cell for Γ phonons, 2 runs (2 atoms, 15×15×15 k-mesh): 96 s to 2.6 min each on 16 vCPUs (AMD EPYC)."]}}